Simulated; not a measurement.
{"formula": "LaTaO4", "space_group": "Cmc2_1", "property": "core-level shift in X-ray photoemission", "of": {"line": "Ta 4f", "reference": "tantalum, in space group 229"}, "method": {"name": "r²SCAN without spin–orbit coupling, with a core electron taken out of one atom in a supercell of 72 atoms, and the valence electrons relaxed (ΔSCF). Our own script subtracts the reference crystal's result", "program": "VASP 6.6.1, with our DFT code and pydefect 0.10.1 for a charged supercell's images", "known_error": "In our tests on 16 lines of oxides with a gap, 11 shifts were 0.4 to 1.5 eV above the measured ones, by 1.1 on average, and the others, which were Ti's and those of the narrow-gap Bi₂O₂Se, were up to 0.8 below them."}, "notes": ["The hole leaves the supercell charged. The screening part includes a correction of +0.45 eV for its periodic images, with the electrons' permittivity of 4.6 to 4.9 that our DFT code gives in r²SCAN.", "Counted from the valence band's top, as the known error's measurements of such crystals are too, a shift tells as much of that top as of the atom's charge. Counted from the Fermi level, as most spectra are, the line would lie higher by up to that top's real distance from the conduction band. The top is r²SCAN's, whose error differs between kinds of state, so a small shift between two crystals with unlike tops may be the functional's.", "A positive shift is a higher binding energy than the reference's. The initial-state part is from the level's depth in the ground state, and the screening part is positive where the hole is screened less well than in the reference. Satellites, vibrations and surfaces are left out.", "The level's depth is from the crystal's own cell, and the screening part from two runs of the supercell with the same settings, with the hole and without. There the hole's atom is a species of its own, and the others may have softer PAW files.", "The reference was calculated at its measured structure.", "The remaining notes are on the crystal's structure and ground state.", "In a wide-gap oxide of Ti, V, Nb, Ta, Mo or W, the gap in r²SCAN is typically 0 to 15% below the measured edge of absorption, by our tests."], "values": {"binding_energy_from_the_valence_band_top_eV": 23.31, "binding_energy_shift_eV": 1.71, "initial_state_part_eV": -0.15, "screening_part_eV": 1.86, "counted_from": "the valence band's top", "reference_counted_from": "the Fermi level"}, "structure": {"cell": {"a": 3.952, "b": 14.707, "c": 5.649}, "sites": [["La", "4a", 0, 0.1712, 0], ["Ta", "4a", 0, 0.4148, 0.0473], ["O", "4a", 0, 0.0865, 0.5801], ["O", "4a", 0, 0.301, 0.2536], ["O", "4a", 0, 0.3367, 0.7804], ["O", "4a", 0, 0.4692, 0.3901]], "relaxed_in": "r²SCAN", "starting_structure": "a measured one from the Crystallography Open Database"}, "ground_state": {"method": "r²SCAN", "program": "our DFT code", "energy_above_hull_meV_per_atom": 0, "magnetic_order": "none"}, "run_times": {"this_property": ["Our DFT code, r²SCAN DFPT permittivity and Born charges with their ground state (12 atoms, 48 k-points, 48-point k-mesh for the density and further k-points of its own for the field's response): 10 s on 16 vCPUs (AMD EPYC).", "pydefect, image-charge correction: 2 s on 4 vCPUs (AMD EPYC).", "Its runs, timed or not, include those on its reference."]}}